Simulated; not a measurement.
{"series": "Monolayers with SO on the site of an anion", "what_changes": "the host", "about": "These values are gathered from the members' own records, and the series may have further members that aren't given here. A pair of members is compared in the methods that have both. The methods disagree on it if two put it in opposite orders, each by more than any stated margin, and it's otherwise too close to tell if one is within that margin. Signs are counted likewise. A percentage is null where the mean size is within the margin. Agreement between methods doesn't show that they're right.", "quantities": [{"quantity": "the neutral defect's formation energy, with every element from its own phase, in eV", "methods_and_checks": ["Plane-wave DFT, of single defects or pairs in free-standing monolayers, in cells of 72 to 252 sites at Γ, with no spin–orbit coupling. Each charge's lowest shape and spin was searched for, and charged cells are corrected to a lone defect. HSE06, r²SCAN+rVV10 and rev-vdW-DF2 are relaxed on their own lattices. The screened hybrid, whose exact exchange follows the sheet's screening, is a single point on HSE06's structure. X_Y is X on a site of Y, v a vacancy, ad an adatom and i an interstitial. The levels missed their lab check, by about 15% of the gap against 12 that were measured on substrates, and ordered those no better than chance. HSE06's type of doping was right in 24 of 26 cases. No formation energy was checked against a measurement."], "members": [{"member": "SO_Se in WSe₂", "HSE06": -0.76, "r²SCAN+rVV10": -1.06, "rev-vdW-DF2": -1.11}, {"member": "SO_Se in MoSe₂", "HSE06": -0.79, "r²SCAN+rVV10": -1.08, "rev-vdW-DF2": -1.13}, {"member": "SO_Te in MoTe₂", "HSE06": -1.47, "r²SCAN+rVV10": -1.8, "rev-vdW-DF2": -1.83}, {"member": "SO_N in h-BN", "HSE06": 0.4, "r²SCAN+rVV10": 0.34, "rev-vdW-DF2": 0.4}], "agreement": {"margin": 0.1, "all methods": {"on_each_member's_sign": {"agree": 4, "disagree": 0}, "on_each_pair's_order": {"agree": 5, "disagree": 0, "too_close_to_tell": 1}}, "r²SCAN+rVV10 against HSE06": {"on_each_member's_sign": {"agree": 4, "disagree": 0}, "on_each_pair's_order": {"agree": 5, "disagree": 0, "too_close_to_tell": 1}, "mean_difference": -0.245, "mean_absolute_difference_as_percent_of_the_mean_size": 28.7, "mean_absolute_difference_in_changes_between_members_as_percent_of_their_mean_size": 14.5}, "rev-vdW-DF2 against HSE06": {"on_each_member's_sign": {"agree": 4, "disagree": 0}, "on_each_pair's_order": {"agree": 5, "disagree": 0, "too_close_to_tell": 1}, "mean_difference": -0.263, "mean_absolute_difference_as_percent_of_the_mean_size": 30.7, "mean_absolute_difference_in_changes_between_members_as_percent_of_their_mean_size": 19.3}}}, {"quantity": "the (0/-1) level, in eV above the middle of each method's own gap", "methods_and_checks": ["Plane-wave DFT, of single defects or pairs in free-standing monolayers, in cells of 72 to 252 sites at Γ, with no spin–orbit coupling. Each charge's lowest shape and spin was searched for, and charged cells are corrected to a lone defect. HSE06, r²SCAN+rVV10 and rev-vdW-DF2 are relaxed on their own lattices. The screened hybrid, whose exact exchange follows the sheet's screening, is a single point on HSE06's structure. X_Y is X on a site of Y, v a vacancy, ad an adatom and i an interstitial. The levels missed their lab check, by about 15% of the gap against 12 that were measured on substrates, and ordered those no better than chance. HSE06's type of doping was right in 24 of 26 cases. No formation energy was checked against a measurement."], "members": [{"member": "SO_Se in WSe₂", "note": "HSE06's gap is 2.08 eV. At the charge -1 the carrier is lower when spread over the cell in HSE06 and r²SCAN+rVV10, where a higher state that holds it is counted.", "HSE06": 1.33, "screened hybrid": 1.3, "r²SCAN+rVV10": 1.23, "rev-vdW-DF2": 1.12}, {"member": "SO_Se in MoSe₂", "note": "HSE06's gap is 1.98 eV. In HSE06 and the screened hybrid the perfect sheet's own level for trapped electrons is deeper than this one or within 0.2 eV of it, so in this step the defect holds them little better, if at all.", "HSE06": 1.22, "screened hybrid": 1.24, "rev-vdW-DF2": 1.09}, {"member": "SO_Te in MoTe₂", "note": "HSE06's gap is 1.57 eV. In HSE06 and the screened hybrid the perfect sheet's own level for trapped electrons is deeper than this one or within 0.2 eV of it, so in this step the defect holds them little better, if at all.", "HSE06": 0.77, "screened hybrid": 0.85, "r²SCAN+rVV10": 0.83}, {"member": "SO_N in h-BN", "note": "HSE06's gap is 5.67 eV.", "HSE06": 0.67, "screened hybrid": 0.89, "r²SCAN+rVV10": 0.28, "rev-vdW-DF2": 0.41}], "agreement": {"margin": 0.1, "all methods": {"on_each_member's_sign": {"agree": 4, "disagree": 0}, "on_each_pair's_order": {"agree": 4, "disagree": 0, "too_close_to_tell": 2}}, "screened hybrid against HSE06": {"on_each_member's_sign": {"agree": 4, "disagree": 0}, "on_each_pair's_order": {"agree": 4, "disagree": 0, "too_close_to_tell": 2}, "mean_difference": 0.0725, "mean_absolute_difference_as_percent_of_the_mean_size": 8.8, "mean_absolute_difference_in_changes_between_members_as_percent_of_their_mean_size": 33.3}, "r²SCAN+rVV10 against HSE06": {"on_each_member's_sign": {"agree": 3, "disagree": 0}, "on_each_pair's_order": {"agree": 2, "disagree": 0, "too_close_to_tell": 1}, "mean_difference": -0.143, "mean_absolute_difference_as_percent_of_the_mean_size": 19.9, "mean_absolute_difference_in_changes_between_members_as_percent_of_their_mean_size": 68.2}, "rev-vdW-DF2 against HSE06": {"on_each_member's_sign": {"agree": 3, "disagree": 0}, "on_each_pair's_order": {"agree": 2, "disagree": 0, "too_close_to_tell": 1}, "mean_difference": -0.2, "mean_absolute_difference_as_percent_of_the_mean_size": 18.6, "mean_absolute_difference_in_changes_between_members_as_percent_of_their_mean_size": 19.7}}}]}